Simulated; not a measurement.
{"formula": "ZrTi2C3", "space_group": "P-3m1", "property": "plasma frequency and Fermi velocity", "method": {"name": "r²SCAN", "program": "The DFT code and BoltzTraP2 26.3.1", "known_error": "In our tests on 28 metals, its plasma frequencies missed the measured ones by 13% in the median and were mostly too high, most of all in the magnets Fe and FeSn, at 1.7 and 2.6 times the measured."}, "notes": ["BoltzTraP2 interpolated the bands from 303 irreducible k-points. The sums over the Fermi surface are at 300 K, without spin–orbit coupling. The plasma frequency is Drude's, unscreened. All electrons are taken to have one mean free path λ, which isn't calculated. Correlations that make electrons heavier are left out."], "structure": {"cell": {"a": 3.162, "c": 7.71}, "sites": [["Zr", "1a", 0, 0, 0], ["Ti", "2d", "1/3", "2/3", 0.3407], ["C", "1b", 0, 0, 0.5], ["C", "2d", "1/3", "2/3", 0.8186]], "relaxed_in": "r²SCAN", "starting_structure": "a calculated one from the Open Quantum Materials Database"}, "values": {"plasma_frequency_eV": 3.61, "rms_fermi_velocity_1e5_m_per_s": 6.41, "resistivity_times_mean_free_path_1e-16_ohm_m2": 25.4, "lowest_plasma_frequency_eV": 3.56, "highest_plasma_frequency_eV": 3.71, "resistivity_times_mean_free_path_along_best_axis_1e-16_ohm_m2": 23.5, "resistivity_times_mean_free_path_along_worst_axis_1e-16_ohm_m2": 26.6}, "ground_state": {"method": "r²SCAN", "program": "dft", "energy_above_hull_meV_per_atom": 61, "magnetic_order": "none"}, "notes_on_the_results": {"notes": ["The plasma frequency is 3.56 eV in the ab plane and 3.71 along c, with a root mean square of 3.61. On their own k-mesh, these sums have 0.13 states per eV and atom at the Fermi level.", "The resistivity times λ is 26.6 × 10⁻¹⁶ Ω m² in the ab plane and 23.5 along c, with a harmonic mean of 25.4."]}, "run_times": {"this_property": ["r²SCAN single point with band energies, 3 runs (6 atoms, 735 k-points): from 7 s (bands at 119 k-points) to 13 s (bands at 320 k-points) on 4 vCPUs (AMD EPYC), summing to 29 s.", "BoltzTraP2, band interpolation and Boltzmann transport, 2 runs (6 atoms, 4 bands): 10 s (119 irreducible k-points) and 12 s (303 irreducible k-points) on 4 vCPUs (AMD EPYC).", "Together these used 3.4 vCPU-minutes."]}}